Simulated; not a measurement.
{"formula": "La3AlO", "space_group": "Pm-3m", "property": "surface energy and work function", "of": {"face": "(1 1 0)", "termination": "half a plane of La, with LaAlO at 1.77 Å beneath it as cut"}, "method": {"name": "r²SCAN+rVV10 on a slab", "program": "dft", "known_error": "In our r²SCAN tests, work functions were 0.2 eV too low on average and up to 0.7 (37 faces of 16 crystals), and five elements' mean surface energies within 21% of measurement; compounds' are untested."}, "notes": ["The surface stress is rough: in our test on one face of a metal, it went from 0.8 to 1.9 N/m with the mesh and the thickness.", "The cut leaves half of one plane on each side, and a face that ends in a whole plane can have very different values.", "The cut breaks 16.8 La–Al (3.55 Å), 16.8 La–La (3.55 Å) and 5.6 La–O (2.51 Å) bonds per nm², for the two new faces together.", "The slab is bare and stoichiometric. A learned potential (PET-OMat) chose its cut and starting positions, from which r²SCAN+rVV10 relaxed it. A reconstruction may have been missed, and no other thickness was tried."], "values": {"surface_energy_J_per_m2": 1.31, "work_function_eV": 2.77, "tensile_surface_stress_averaged_over_directions_N_per_m": 0.6, "outer_atoms_move_out_from_slab_middle_A": {"La": -0.17}}, "structure": {"cell": {"a": 5.018}, "sites": [["La", "3c", 0, 0.5, 0.5], ["Al", "1a", 0, 0, 0], ["O", "1b", 0.5, 0.5, 0.5]], "relaxed_in": "r²SCAN+rVV10", "starting_structure": "a calculated one from the Materials Project", "slab": {"atoms": 30, "thickness_A": 10.6, "surface_cell": {"a": 7.1, "b": 10.04, "gamma": 90.0}}}, "ground_state": {"method": "r²SCAN+rVV10", "program": "dft", "energy_above_hull_meV_per_atom": 0, "magnetic_order": "none"}, "notes_on_the_results": {"notes": ["Another cut of this face gives 1.29 J/m², as the mean of its two sides."]}, "run_times": {"this_property": ["The learned potential PET-OMat, first guess at the structure, which DFT may not use (5 atoms): 8 s on 4 vCPUs (AMD EPYC).", "The learned potential PET-OMat, screening and relaxations of candidate slabs, 3 runs (at most 96 atoms): from 39 s (1 face) to 2.1 min (7 faces) on 16 vCPUs, summing to 3.7 min.", "r²SCAN+rVV10 relaxation in a fixed cell (15 atoms, 64 k-points, cell with vacuum, 5 steps): 36 s on 4 vCPUs (AMD EPYC 9R45).", "r²SCAN+rVV10 relaxation in a fixed cell (40 atoms, 18 k-points, cell with vacuum, 5 steps): 44 s on 16 vCPUs (Intel Xeon 6975P-C).", "r²SCAN+rVV10 single point, 4 runs: from 17 s (5 atoms, 1,573 k-points) to 2.0 min (10 atoms, 920 k-points) on 4 vCPUs, summing to 3.8 min.", "r²SCAN+rVV10 single point (40 atoms, 40 k-points, cell with vacuum): 65 s on 16 vCPUs (AMD EPYC).", "r²SCAN+rVV10 relaxation in a fixed cell, 3 runs (cell with vacuum): from 27 s (20 atoms, 36 k-points, 4 steps) to 54 s (30 atoms, 24 k-points, 6 steps) on 16 vCPUs (AMD EPYC), summing to 1.9 min.", "r²SCAN+rVV10 single point, 3 runs (cell with vacuum): from 22 s (20 atoms, 64 k-points) to 50 s (30 atoms, 48 k-points) on 16 vCPUs (AMD EPYC), summing to 1.7 min.", "r²SCAN+rVV10 single point, 2 runs (5 atoms): 31 s (1,472 k-points) and 34 s (1,672 k-points) on 4 vCPUs (AMD EPYC).", "Together these used 2.8 vCPU-hours.", "These runs were for 5 cuts of its faces together."]}}